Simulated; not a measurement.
{"formula": "LaRuIrGa2", "space_group": "I-4m2", "property": "plasma frequency and Fermi velocity", "method": {"name": "r²SCAN", "program": "The DFT code and BoltzTraP2 26.3.1", "known_error": "In our tests on 28 metals, its plasma frequencies missed the measured ones by 13% in the median and were mostly too high, most of all in the magnets Fe and FeSn, at 1.7 and 2.6 times the measured."}, "notes": ["BoltzTraP2 interpolated the bands from 528 irreducible k-points. The sums over the Fermi surface are at 300 K, without spin–orbit coupling. The plasma frequency is Drude's, unscreened. All electrons are taken to have one mean free path λ, which isn't calculated. Correlations that make electrons heavier are left out."], "values": {"plasma_frequency_eV": 2.42, "rms_fermi_velocity_1e5_m_per_s": 3.49, "resistivity_times_mean_free_path_1e-16_ohm_m2": 33.7, "lowest_plasma_frequency_eV": 2.33, "highest_plasma_frequency_eV": 2.47, "resistivity_times_mean_free_path_along_best_axis_1e-16_ohm_m2": 31.5, "resistivity_times_mean_free_path_along_worst_axis_1e-16_ohm_m2": 34.9}, "structure": {"cell": {"a": 4.413, "c": 9.67}, "sites": [["La", "2a", 0, 0, 0], ["Ru", "2c", 0, 0.5, 0.25], ["Ir", "2d", 0, 0.5, 0.75], ["Ga", "4e", 0, 0, 0.3652]], "relaxed_in": "r²SCAN", "starting_structure": "a calculated one from the Alexandria database"}, "ground_state": {"method": "r²SCAN", "program": "dft", "energy_above_hull_meV_per_atom": 0, "magnetic_order": "none"}, "notes_on_the_results": {"notes": ["The plasma frequency is 2.47 eV in the ab plane and 2.33 along c, with a root mean square of 2.42. On their own k-mesh, these sums have 0.35 states per eV and atom at the Fermi level.", "The resistivity times λ is 34.9 × 10⁻¹⁶ Ω m² in the ab plane and 31.5 along c, with a harmonic mean of 33.7."]}, "run_times": {"this_property": ["r²SCAN single point with band energies, 4 runs (5 atoms, 512 k-points): from 14 s (bands at 89 k-points) to 31 s (bands at 320 k-points) on 4 vCPUs (AMD EPYC), summing to 95 s.", "r²SCAN single point with band energies (5 atoms, 512 k-points, bands at 528 k-points): 14 s on 16 vCPUs (AMD EPYC).", "BoltzTraP2, band interpolation and Boltzmann transport, 3 runs (5 atoms, 5 bands): from 5 s (89 irreducible k-points) to 7 s (210 irreducible k-points) on 4 vCPUs (AMD EPYC), summing to 17 s.", "Together these used 11 vCPU-minutes."]}}